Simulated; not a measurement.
{"formula": "SrCaCu2Zn2", "space_group": "P-3m1", "property": "electric field gradients and quadrupole couplings", "method": {"name": "r²SCAN", "program": "our DFT code", "known_error": "In our tests on 74 crystals, 83 quadrupole couplings of various elements lay typically 10% from the measured ones, and within 25% four times in five, though small ones can be far off."}, "notes": ["The gradients are for atoms at rest. Vzz is the tensor's principal value of largest size. A coupling is the size of eQVzz/h, for the isotope's tabulated quadrupole moment Q (Stone, IAEA, INDC(NDS)-0833, 2021)."], "caution": "Some of these results are doubtful; see the notes after them.", "values": {"sites": {"Sr": {"Vzz_1e21_V_per_m2": -4.48, "asymmetry": 0.0, "isotope": "87Sr", "quadrupole_coupling_size_MHz": 33.0, "highest_NQR_line_MHz": 5.51}, "Ca": {"Vzz_1e21_V_per_m2": -0.83, "asymmetry": 0.0, "isotope": "43Ca", "quadrupole_coupling_size_MHz": 0.823, "highest_NQR_line_MHz": 0.176}, "Cu": {"Vzz_1e21_V_per_m2": 3.23, "asymmetry": 0.0, "Vzz_axis": "along c", "isotope": "63Cu", "quadrupole_coupling_size_MHz": 17.2, "highest_NQR_line_MHz": 8.59}, "Zn": {"Vzz_1e21_V_per_m2": 6.28, "asymmetry": 0.0, "isotope": "67Zn", "quadrupole_coupling_size_MHz": 18.5, "highest_NQR_line_MHz": 5.56}}}, "structure": {"cell": {"a": 4.311, "c": 8.196}, "sites": [["Sr", "1a", 0, 0, 0], ["Ca", "1b", 0, 0, 0.5], ["Cu", "2d", "1/3", "2/3", 0.2727], ["Zn", "2d", "1/3", "2/3", 0.7281]], "relaxed_in": "r²SCAN", "starting_structure": "a calculated one from the Alexandria database"}, "ground_state": {"method": "r²SCAN", "program": "our DFT code", "energy_above_hull_meV_per_atom": 35, "magnetic_order": "none"}, "repeats": [{"of": "a calculation of field gradients", "report": ["Electric field gradients at Cu, by VASP in r²SCAN, for the crystal at rest. Vzz is the tensor's principal value of largest size, in 10²¹ V/m², and η its asymmetry. C_Q is the size of eQVzz/h, for ⁶³Cu, which has spin 3/2 and Q = −220 mb. Every atom is held where it was in our DFT code's calculation of the field gradients.", "Cu: Vzz = +3.28 along c and η = 0, so ⁶³Cu has C_Q = 17.5 MHz and its NQR line at 8.73 MHz.", "Vzz at other sites: Sr −4.69, Ca −0.80, Zn +5.92.", "In our tests in r²SCAN, gradients of over 10²¹ V/m² differed between the two codes by 2.5% in the median, and by 14% or more at one site in ten.", "The number of sites follows from the structure, which the repeat holds, so it isn't checked."]}], "notes_on_the_results": {"notes": ["At Cu, a coarser mesh of k-points changes the gradient by 5%.", "By Löwdin's projections, Cu's d orbitals hold 9.80 electrons, and dxy + dx²−y² − (dxz + dyz)/2 − dz² is −0.02, with z along the axis of Vzz. These counts move charge from anions to cations, so they compare only between sites with like neighbours, and to about 0.03 electron. A positive imbalance makes Vzz more positive, but uneven p orbitals, which aren't counted, often outweigh it.", "At Sr, Ca and Zn, a coarser mesh of k-points may change the gradient by up to a quarter, or by 0.04 × 10²¹ V/m² where it is small."]}, "run_times": {"this_property": ["Our DFT code, r²SCAN single point with electric field gradients (6 atoms, 3,630 k-points): 15 s on 16 vCPUs (AMD EPYC).", "Our DFT code, r²SCAN single point with electric field gradients (6 atoms, 1,800 k-points): 32 s on 4 vCPUs (AMD EPYC).", "Our DFT code, r²SCAN single point (6 atoms, 972 k-points): 24 s on 4 vCPUs (AMD EPYC).", "Together these used 7.7 vCPU-minutes."]}}